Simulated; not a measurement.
{"material": "amorphous SiO₂/largely crystalline HfO₂ with an oxide layer of Sr", "family": "dipole layers between amorphous silica and largely crystalline hafnia", "design": {"dopant": "Sr", "codopant": null, "share": 50}, "added_cations_1e14_per_cm2": {"Sr": 7.26}, "method": "Learned potentials made this structure. NEP89 quenched the two films, and PET-MAD relaxed them, and then, with every mass set to 25 u, melted the middle of the stack at 5000 K, held it at 3200 K for 4.5 ps, cooled it to 1400 K in 9 ps and then to 100 K, and relaxed it. r²SCAN at 500 eV (PAW, Γ point, dipole correction) then relaxed it for up to 12 steps, towards 0.12 eV/Å. Atoms tagged 0 stayed where the potentials put them, and those tagged 2 moved as one body. The undoped stacks' and crystalline oxides' values were calculated beforehand in the DFT code, with the same PAW files. A threshold shift is the vacuum step of a blank, which is the same stack with a layer of HfO₂, less this stack's.", "check_against_measurements": "This method missed its check: for six elements, differences between mean shifts were 0.32 V off, where 0.25 was allowed and predicting no change gives 0.44. That supports a large change's direction, and not its size. The other quantities are unchecked. Measured with Sr alone, in other stacks: the most negative of five caps of unknown dose (Kirsch et al., Applied Physics Letters, 2008), whose shifts were 0.25 to 0.6 V in size (Sivasubramani et al., VLSI Symposium 2007).", "limits": "There is no silicon channel, gate metal or fixed charge, and the layer was put at the interface by hand. The potentials have no explicit long-range electrostatics. PET-MAD's energies favour large dipoles more than r²SCAN's do, so it probably exaggerates differences between layers. The slab's free faces can set its gap. The melt's height is fixed by an assumed volume for each oxide, which the added thickness mostly repeats.", "note": "This is one small glass. Its step scatters from glass to glass by 0.6 to 1.2 V, depending on the layer, so only the mean of many is a prediction. A state's shares are as the DFT code divides it among the atoms, and another division would give other shares.", "zero_of_the_shifts": "The blank only adds HfO₂ to HfO₂, which should shift nothing, yet its vacuum step lies 0.26 ± 0.05 V from that of the stack with no layer, for an unknown cause. So the zero of these shifts is unsure by about that much, and those from the blank were mostly more negative than the measured ones.", "threshold_shift_of_all_cells_V": {"mean": -1.185, "standard_error": 0.085, "cells": 127, "mean_from_the_stack_with_no_layer": -0.909}, "r2SCAN": {"vacuum_step_hafnia_less_silica_eV": 0.193, "slab_gap_eV": 3.314, "highest_filled_state_shares": {"Si": 0.0, "O": 0.95, "Hf": 0.05, "Sr": 0.0}, "lowest_empty_state_shares": {"Si": 0.35, "O": 0.6, "Hf": 0.0, "Sr": 0.05}, "threshold_shift_V": -1.794, "largest_force_left_eV_per_angstrom": 0.112, "dopants": {"Sr": {"effective_coordination_number": 5.0, "oxygen_bond_angstrom": 2.484, "share_of_its_oxygens_on_Si": 0.55, "share_of_its_oxygens_on_Hf": 0.61}}, "Si_O_Si_bridges": 41, "oxygens_on_one_Si": 14, "O_O_bonds": 0}, "structure_from_the_learned_potentials": {"cell_angstrom": [10.5, 10.5, 29.0], "elements": "Si Si Si Si O Si O O O O O O O O Si O Si O O O O Si Si O Si O Si Si O Si O Si O O Si O O Si Si O Si O O O Si O Si O O O O O O O O Si O O O Si O O O O O O Si O O O Si O O O O Hf Hf Hf O O Hf O Hf O Hf O O Hf O O Hf Hf O O Hf Hf O O Hf Hf O O O O Hf O O Hf O Hf O O Hf O O O O O O O Hf O O O O Hf Hf O O O O O Hf Hf O O O O O O O O Hf Hf Sr O O Sr Sr O O O Sr O O Sr Sr O Sr Sr", "tags": "1011010101001010100110011001000000101001000111001101111100101101010111101222222221111221111221211111112211122121212122121112112122111222121222221111111111111111", "positions_angstrom": [[6.972, 1.398, 13.324], [0.029, 0.477, 6.26], [8.003, 2.774, 15.863], [1.797, 2.643, 9.716], [0.359, 4.674, 5.62], [7.274, 3.576, 11.15], [9.82, 3.483, 7.643], [10.092, 0.231, 12.324], [0.684, 6.24, 7.83], [7.477, 0.014, 12.532], [0.181, 1.954, 5.608], [3.672, 9.9, 7.912], [0.521, 6.841, 10.266], [10.15, 7.222, 5.632], [4.677, 3.787, 9.573], [7.643, 7.976, 5.709], [0.075, 5.61, 9.171], [6.54, 6.491, 7.508], [8.519, 3.264, 5.34], [7.653, 1.533, 14.829], [2.191, 0.504, 13.145], [5.299, 6.483, 8.519], [2.772, 0.63, 7.31], [5.382, 1.371, 13.431], [8.782, 9.914, 11.755], [7.267, 3.893, 7.562], [9.726, 9.904, 8.781], [1.364, 8.314, 10.09], [4.418, 3.445, 8.011], [9.18, 8.419, 6.136], [9.658, 9.838, 5.46], [4.358, 3.107, 6.441], [4.987, 6.878, 5.429], [2.139, 1.494, 8.538], [3.901, 6.466, 14.157], [1.559, 10.446, 6.468], [3.813, 4.906, 13.921], [0.732, 6.16, 6.2], [6.57, 6.749, 5.919], [5.312, 7.973, 9.194], [3.713, 6.039, 6.092], [9.44, 8.628, 7.755], [3.912, 6.239, 7.696], [5.758, 3.101, 10.553], [4.055, 9.095, 9.344], [4.31, 9.948, 10.634], [8.556, 4.02, 8.517], [9.779, 0.637, 7.704], [2.404, 7.188, 14.372], [1.42, 9.113, 11.542], [2.232, 6.563, 5.699], [1.319, 1.618, 10.912], [5.196, 5.358, 9.678], [8.824, 8.34, 12.037], [8.302, 3.219, 9.89], [1.173, 0.298, 11.946], [7.074, 5.351, 5.269], [8.817, 5.601, 8.84], [7.398, 5.08, 11.597], [9.993, 3.36, 6.031], [0.835, 4.114, 9.602], [3.211, 3.365, 10.232], [3.708, 4.437, 5.744], [0.715, 9.492, 9.22], [3.584, 1.677, 6.352], [2.817, 7.997, 9.551], [7.146, 3.866, 5.937], [4.622, 6.638, 15.677], [9.13, 3.709, 15.13], [8.788, 10.135, 10.08], [5.376, 8.033, 16.121], [5.812, 2.971, 5.707], [0.978, 5.488, 19.948], [0.768, 6.594, 23.678], [7.772, 6.594, 23.671], [4.272, 10.475, 22.201], [6.021, 2.64, 23.301], [7.771, 10.477, 22.202], [6.021, 4.11, 21.908], [9.523, 6.639, 21.716], [9.52, 2.639, 23.308], [7.775, 0.15, 20.053], [4.212, 9.605, 18.205], [7.727, 5.43, 20.109], [1.32, 7.265, 16.15], [6.022, 6.638, 21.715], [9.522, 4.111, 21.917], [0.764, 9.309, 18.301], [0.643, 2.872, 16.82], [4.22, 8.344, 19.842], [0.564, 4.181, 15.354], [7.772, 5.225, 22.198], [7.767, 3.787, 23.728], [6.84, 3.854, 16.228], [0.771, 5.227, 22.204], [7.53, 4.016, 18.471], [5.712, 3.115, 18.724], [7.898, 7.85, 19.315], [0.96, 4.099, 18.411], [2.346, 1.53, 19.615], [10.133, 7.58, 17.622], [7.926, 2.664, 19.917], [2.518, 1.391, 21.718], [2.52, 9.363, 21.917], [9.416, 1.329, 19.538], [0.776, 0.159, 20.078], [2.491, 7.898, 17.85], [0.769, 10.477, 22.204], [6.023, 1.387, 21.718], [6.114, 6.865, 19.509], [2.517, 6.642, 21.72], [2.783, 3.186, 18.635], [4.271, 5.226, 22.2], [6.435, 5.686, 17.947], [4.273, 6.592, 23.674], [5.549, 8.031, 17.774], [9.52, 9.362, 21.912], [4.272, 3.785, 23.726], [4.198, 0.576, 20.006], [6.022, 9.36, 21.911], [6.149, 1.437, 19.616], [0.924, 9.197, 16.109], [0.49, 2.624, 19.682], [0.77, 1.345, 23.679], [10.437, 6.213, 15.001], [9.558, 6.705, 19.452], [2.521, 2.639, 23.304], [1.538, 3.079, 14.172], [7.77, 9.036, 23.729], [0.768, 9.037, 23.729], [0.739, 8.005, 19.871], [9.794, 0.085, 17.986], [2.666, 7.028, 19.726], [2.52, 7.89, 23.305], [4.272, 9.034, 23.728], [0.771, 3.787, 23.731], [4.218, 5.705, 19.906], [7.771, 1.344, 23.678], [4.372, 9.313, 16.012], [4.27, 1.343, 23.673], [2.521, 4.112, 21.915], [9.52, 1.39, 21.722], [6.021, 7.888, 23.301], [9.52, 7.888, 23.302], [7.782, 9.485, 17.442], [2.418, 0.194, 18.019], [8.389, 2.304, 17.394], [8.079, 6.026, 15.888], [6.595, 7.202, 11.595], [1.758, 5.3, 16.837], [7.564, 2.58, 12.382], [4.749, 7.351, 13.102], [3.528, 2.875, 12.848], [9.458, 4.997, 18.149], [6.86, 8.114, 15.526], [1.475, 0.939, 15.579], [4.277, 9.728, 13.098], [5.808, 0.271, 18.025], [4.447, 4.422, 17.128], [0.277, 7.197, 12.864]]}, "structure_after_r2SCAN": {"cell_angstrom": [10.5, 10.5, 29.0], "elements": "Si Si Si Si O Si O O O O O O O O Si O Si O O O O Si Si O Si O Si Si O Si O Si O O Si O O Si Si O Si O O O Si O Si O O O O O O O O Si O O O Si O O O O O O Si O O O Si O O O O Hf Hf Hf O O Hf O Hf O Hf O O Hf O O Hf Hf O O Hf Hf O O Hf Hf O O O O Hf O O Hf O Hf O O Hf O O O O O O O Hf O O O O Hf Hf O O O O O Hf Hf O O O O O O O O Hf Hf Sr O O Sr Sr O O O Sr O O Sr Sr O Sr Sr", "tags": "1011010101001010100110011001000000101001000111001101111100101101010111101222222221111221111221211111112211122121212122121112112122111222121222221111111111111111", "positions_angstrom": [[6.881, 1.233, 13.201], [0.029, 0.477, 6.26], [7.892, 2.569, 15.666], [1.771, 2.635, 9.708], [0.359, 4.674, 5.62], [7.259, 3.495, 11.131], [9.82, 3.483, 7.643], [10.03, 0.155, 12.272], [0.684, 6.24, 7.83], [7.39, -0.134, 12.409], [0.181, 1.954, 5.608], [3.672, 9.9, 7.912], [0.514, 6.827, 10.233], [10.15, 7.222, 5.632], [4.663, 3.784, 9.572], [7.643, 7.976, 5.709], [0.074, 5.598, 9.164], [6.54, 6.491, 7.508], [8.519, 3.264, 5.34], [7.583, 1.272, 14.696], [2.119, 0.437, 13.091], [5.299, 6.483, 8.519], [2.772, 0.63, 7.31], [5.302, 1.212, 13.316], [8.727, 9.843, 11.664], [7.267, 3.893, 7.562], [9.726, 9.904, 8.781], [1.356, 8.292, 10.066], [4.418, 3.445, 8.011], [9.18, 8.419, 6.136], [9.658, 9.838, 5.46], [4.358, 3.107, 6.441], [4.987, 6.878, 5.429], [2.139, 1.494, 8.538], [3.77, 6.278, 13.896], [1.559, 10.446, 6.468], [3.78, 4.724, 13.626], [0.732, 6.16, 6.2], [6.57, 6.749, 5.919], [5.294, 7.977, 9.182], [3.713, 6.039, 6.092], [9.44, 8.628, 7.755], [3.912, 6.239, 7.696], [5.755, 3.058, 10.491], [4.03, 9.089, 9.341], [4.225, 9.95, 10.627], [8.556, 4.02, 8.517], [9.779, 0.637, 7.704], [2.262, 6.944, 14.104], [1.386, 9.073, 11.511], [2.232, 6.563, 5.699], [1.272, 1.589, 10.875], [5.195, 5.354, 9.674], [8.78, 8.265, 11.862], [8.304, 3.191, 9.869], [1.112, 0.249, 11.89], [7.074, 5.351, 5.269], [8.817, 5.601, 8.84], [7.401, 4.983, 11.629], [9.993, 3.36, 6.031], [0.815, 4.103, 9.592], [3.189, 3.356, 10.205], [3.708, 4.437, 5.744], [0.712, 9.491, 9.212], [3.584, 1.677, 6.352], [2.798, 7.977, 9.503], [7.146, 3.866, 5.937], [4.487, 6.441, 15.412], [8.968, 3.501, 14.872], [8.748, 10.16, 10.022], [5.262, 7.834, 15.799], [5.812, 2.971, 5.707], [0.823, 5.322, 19.619], [0.622, 6.409, 23.325], [7.625, 6.408, 23.318], [4.125, 10.29, 21.848], [5.874, 2.454, 22.948], [7.624, 10.292, 21.849], [5.874, 3.925, 21.555], [9.376, 6.453, 21.362], [9.373, 2.454, 22.955], [7.647, -0.037, 19.667], [4.072, 9.444, 17.862], [7.576, 5.273, 19.774], [1.169, 7.062, 15.894], [5.875, 6.452, 21.362], [9.375, 3.925, 21.564], [0.623, 9.139, 17.981], [0.454, 2.716, 16.533], [4.095, 8.174, 19.497], [0.39, 4.028, 15.072], [7.625, 5.04, 21.845], [7.62, 3.602, 23.375], [6.704, 3.618, 15.993], [0.624, 5.042, 21.851], [7.366, 3.847, 18.22], [5.552, 2.931, 18.434], [7.763, 7.672, 18.953], [0.813, 3.924, 18.121], [2.189, 1.337, 19.271], [10.01, 7.404, 17.307], [7.759, 2.493, 19.648], [2.371, 1.205, 21.366], [2.373, 9.178, 21.564], [9.251, 1.178, 19.168], [0.62, -0.028, 19.709], [2.359, 7.753, 17.524], [0.622, 10.292, 21.851], [5.876, 1.202, 21.365], [5.965, 6.711, 19.177], [2.37, 6.456, 21.367], [2.629, 3.004, 18.323], [4.124, 5.04, 21.846], [6.27, 5.508, 17.633], [4.126, 6.407, 23.321], [5.448, 7.883, 17.438], [9.373, 9.176, 21.559], [4.125, 3.599, 23.374], [4.049, 0.376, 19.632], [5.875, 9.174, 21.558], [6.004, 1.243, 19.278], [0.768, 8.973, 15.727], [0.344, 2.438, 19.362], [0.624, 1.159, 23.326], [10.255, 6.027, 14.754], [9.41, 6.53, 19.131], [2.374, 2.454, 22.951], [1.329, 2.974, 13.842], [7.623, 8.85, 23.376], [0.621, 8.852, 23.376], [0.602, 7.837, 19.544], [9.687, -0.067, 17.576], [2.536, 6.869, 19.399], [2.373, 7.704, 22.952], [4.125, 8.849, 23.375], [0.624, 3.602, 23.378], [4.066, 5.535, 19.521], [7.624, 1.159, 23.325], [4.263, 9.112, 15.653], [4.123, 1.157, 23.32], [2.374, 3.926, 21.562], [9.373, 1.205, 21.368], [5.874, 7.702, 22.948], [9.373, 7.703, 22.948], [7.655, 9.31, 17.106], [2.269, 0.022, 17.65], [8.289, 2.114, 17.197], [7.922, 5.804, 15.629], [6.559, 7.115, 11.601], [1.627, 5.106, 16.549], [7.515, 2.424, 12.299], [4.585, 7.217, 12.864], [3.437, 2.66, 12.736], [9.3, 4.828, 17.83], [6.727, 7.899, 15.143], [0.998, 0.761, 15.322], [4.135, 9.584, 13.108], [5.674, 0.093, 17.66], [4.285, 4.259, 16.881], [0.163, 7.119, 12.748]]}, "run_times": ["melt and quench of 2 cells with the learned potential PET-MAD, 64 runs (160 atoms): 2,060 to 5,392 s each on 4 vCPUs (AMD EPYC, Intel Xeon).", "r²SCAN relaxation, 127 runs (160 atoms): 83 to 706 s each on 16 vCPUs (AMD EPYC, Intel Xeon).", "HSE06 single point, 4 runs (160 atoms): 406 to 810 s each on 16 vCPUs (AMD EPYC, Intel Xeon)."]}